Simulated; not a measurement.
{"formula": "Y2MgZn7", "space_group": "P-4m2", "property": "orbital make-up of the electronic states", "method": {"name": "r²SCAN, with Löwdin's projections of the states", "program": "our DFT code", "known_error": "In our tests on 61 crystals, our DFT code and VASP agreed within 0.05 eV on a centre and 1 point on a share nine times in ten, but another choice of orbitals often changes a share by 10 to 60% of itself, and typically moves a centre by 0.1 eV, or by 0.3 for an early metal's d and 0.7 for a metal's p."}, "notes": ["Our DFT code projects the states on free atoms' orbitals, made orthogonal by Löwdin's method, and our own script averages over energy, so counts and shares are approximate.", "A shell's centre is the mean energy of the middle 80% of its filled states, over all its element's atoms, and its marks are the means around their 10% and 90% points. Its count includes its share of the bonds, so a formally empty shell has one too.", "In our tests against measurement (in arXiv:1505.05245 and arXiv:2007.11150), r²SCAN put the d states of Zn and Cd 1.6 to 3.2 eV too high.", "Energies are from the Fermi level, and states are counted down to −17 eV. A shell may have gaps between its marks, so its centre is a mean and needn't be a level. Weight in a distant band can pull a mark far out, and the centre too.", "Densities of states are of both spins, and are converged to about 5%, except beside narrow peaks and in dips. Those at the Fermi level are averaged over about 0.1 eV, so beside a steep edge they take in its tail.", "The d shell of Y is wide enough to take in part of the neighbours' states, so its weight in the filled states and at the Fermi level can be too high."], "caution": "Some of these results are doubtful; see the notes after them.", "values": {"filled_shells": {"Y 4d": {"electrons_per_atom": 2.7, "centre_eV": -1.83, "lower_mark_eV": -5.9, "upper_mark_eV": -0.2}, "Zn 3d": {"electrons_per_atom": 10.0, "centre_eV": -7.41, "lower_mark_eV": -7.9, "upper_mark_eV": -6.9}}, "states_at_the_fermi_level_per_eV_per_atom": 0.53, "mean_states_per_eV_per_atom_in_ranges_from_the_fermi_level": {"−1.5 to 0 eV": 0.49, "−0.3 to 0 eV": 0.51, "0 to 0.3 eV": 0.49, "0 to 1.5 eV": 0.34}, "shares_at_the_fermi_level_percent": {"Y 4d": 51, "Zn 3d": 1, "the rest": 47}, "states_at_the_fermi_level_per_eV_per_atom_of_its_element": {"Y 4d": 1.35, "Zn 3d": 0.011}}, "structure": {"cell": {"a": 4.088, "c": 11.024}, "sites": [["Y", "2g", 0, 0.5, 0.2652], ["Mg", "1a", 0, 0, 0], ["Zn", "1b", 0.5, 0.5, 0], ["Zn", "1c", 0.5, 0.5, 0.5], ["Zn", "1d", 0, 0, 0.5], ["Zn", "2g", 0, 0.5, 0.6303], ["Zn", "2g", 0, 0.5, 0.849]], "relaxed_in": "r²SCAN", "starting_structure": "a calculated one from the Alexandria database"}, "ground_state": {"method": "r²SCAN", "program": "our DFT code", "energy_above_hull_meV_per_atom": 32, "magnetic_order": "none"}, "notes_on_the_results": {"notes": ["Within 1.5 eV of the Fermi level the density of states, per eV and atom and averaged over about 0.1 eV, is highest (0.54) at −0.35 eV. It stays above half of that from −2.33 to +0.83 eV, which reaches beyond those 1.5 eV. Within 1.5 eV of the Fermi level it is lowest (0.19) at +1.10 eV.", "The rest of the states lies in shells that aren't named, such as most elements' outer s, or in no orbital, as between the atoms. At the Fermi level it is so large that the named shells are a poor description. Most metals' empty p shells aren't projected on, so their neighbours' counts and shares take in part of that weight."]}, "run_times": {"this_property": ["Our DFT code, r²SCAN single point with density of states (10 atoms, 324 k-points, 1,536-point k-mesh for the density of states): 28 s on 16 vCPUs (AMD EPYC)."]}}